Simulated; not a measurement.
{"formula": "TlPb2OsO6", "space_group": "P2_1/c", "property": "magnetic ground state among collinear orders", "method": {"name": "r²SCAN", "program": "dft", "known_error": "On oxides and halides that come out as metals without a U in our tests, it told rightly whether a magnet has a net moment or is an antiferromagnet in 25 of 44, and gave moments to 32 of 38 that have no magnetic order. Its competing phases and elements may have used any of our builds. Put on one zero, their energies agreed within 0.13 meV per atom in nine of ten, but about one magnetic run in fifty ended in another state."}, "notes": ["The moments are spins alone, and a site's is that within a sphere whose radius is about 0.4 of its atom's shortest bond. That holds only a third to three quarters of a 4d or 5d ion's spin.", "A label such as O1 counts that element's sites, in the structure's order.", "The values with spin–orbit coupling rest on a further run, with no atom moved and the spins started along c. All the others leave it out.", "The polarisation is averaged over about 0.1 eV.", "Without a U, r²SCAN can turn an insulating oxide or halide with moments into a metal.", "The magnetic orders were compared without spin–orbit coupling, which is strong on Os, and can change which is lowest.", "r²SCAN can give a metal moments that are too large, or that the real one lacks, and can choose the wrong order."], "caution": "Some of these results are doubtful; see the notes after them.", "values": {"magnetic_order": "ferromagnetic", "kind_of_order_is_decided_in_this_method": true, "net_moment_μB_per_formula_unit": 1.0, "magnetisation_T": 0.075, "site_moments_μB": {"Os": 0.47, "O1": 0.04}, "spin_polarisation_at_fermi_level_percent": 98, "with_spin_orbit": {"sizes_of_spin_moments_μB": {"Os": 0.42}, "net_spin_moment_μB_per_formula_unit": 0.88}, "without_it_on_the_same_k_points": {"sizes_of_spin_moments_μB": {"Os": 0.47}, "net_spin_moment_μB_per_formula_unit": 1.0}, "list_of_orders": [{"order": "parallel spins", "energy_meV_per_magnetic_atom": 0}, {"order": "spins opposed in none of the Os–Os pairs at 5.68 Å, 1/4 at 5.98 Å and half at 6.70 Å", "energy_meV_per_magnetic_atom": 13.5}, {"order": "spins opposed in none of the Os–Os pairs at 5.68 Å, half at 5.98 Å and all at 6.70 Å", "energy_meV_per_magnetic_atom": 28}, {"order": "spins opposed in none of the Os–Os pairs at 5.68 Å, half at 5.98 Å and none at 6.70 Å", "energy_meV_per_magnetic_atom": 30}, {"order": "spins opposed in all of the Os–Os pairs at 5.68 Å, none at 5.98 Å and none at 6.70 Å (0.3 μB on Os)", "energy_meV_per_magnetic_atom": 46}]}, "structure": {"cell": {"a": 5.677, "b": 6.698, "c": 9.918, "beta": 124.08}, "sites": [["Tl", "2a", 0, 0, 0], ["Pb", "4e", 0.2236, 0.0226, 0.7273], ["Os", "2d", 0.5, 0, 0.5], ["O", "4e", 0.1921, 0.1407, 0.4903], ["O", "4e", 0.2312, 0.6925, 0.8659], ["O", "4e", 0.4352, 0.1329, 0.3141]], "relaxed_in": "r²SCAN", "starting_structure": "a calculated one from the Alexandria database"}, "ground_state": {"method": "r²SCAN", "program": "dft", "energy_above_hull_meV_per_atom": 14}, "notes_on_the_results": {"notes": ["By their coarse meshes of k-points, the list's energies can be several meV off.", "This is the lowest state found from ten collinear starts. The list's distances and energies, per Os, are from rougher runs with fewer k-points, on the structure relaxed from parallel spins. With the two compared states relaxed and with the full k-points, the best other state of short period (spins opposed in none of the pairs at 5.68 Å, half at 5.98 Å and all at 6.70 Å) lies 27 meV per Os higher. An order that turns over less often, as with two layers up and two down, or unevenly, as with one spin in four, lies closer to parallel spins, at +10.1 meV per Os with the full k-points, but isn't counted as the best other state. The list leaves out further states, from +46 up.", "The minority spin has a gap of 0.56 eV, with the Fermi level within 0.05 eV of its upper edge."]}}